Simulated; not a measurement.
{"formula": "KNa2GaO3", "space_group": "Pnma", "property": "spin–orbit splittings at the band edges", "method": {"name": "r²SCAN with spin–orbit coupling", "program": "dft", "known_error": "In our tests on 11 semiconductors with no atom heavier than tellurium, r²SCAN's split-off energies were typically 5% under the measured ones (in Carrier and Wei, arXiv:cond-mat/0403409), while its gaps are usually too narrow, and its spin splittings have had only one test against measurement (Sakano et al., arXiv:1205.3005)."}, "notes": ["The bands, and so the gap, were made self-consistent with spin–orbit coupling, with no atom moved.", "The crystal has an inversion, which with time reversal keeps every level twofold, so no band's spins are split.", "The remaining notes are on the crystal's structure and ground state.", "The gap in r²SCAN is typically 20 to 30% too narrow, by our tests."], "structure": {"cell": {"a": 6.486, "b": 6.131, "c": 10.15}, "sites": [["K", "4c", 0.1592, 0.25, 0.4653], ["Na", "8d", 0.0108, 0.0095, 0.769], ["Ga", "4c", 0.169, 0.25, 0.0103], ["O", "4a", 0, 0, 0], ["O", "4c", 0.2799, 0.25, 0.1753], ["O", "4c", 0.3289, 0.25, 0.8623]], "relaxed_in": "r²SCAN", "starting_structure": "a calculated one from the Materials Project"}, "values": {"r²SCAN_gap_without_the_coupling_eV": 3.32, "r²SCAN_gap_with_the_coupling_eV": 3.32, "valence_top_at": "Γ", "conduction_bottom_at": "Γ", "valence_spin_splitting_meV": 0, "valence_spin_splitting_coefficient_α_eV_Å": 0, "conduction_spin_splitting_meV": 0, "conduction_spin_splitting_coefficient_α_eV_Å": 0}, "ground_state": {"method": "r²SCAN", "program": "dft", "energy_above_hull_meV_per_atom": 0, "magnetic_order": "none"}, "notes_on_the_results": {"notes": ["Without the coupling, neither edge is a threefold level that lies clear of the other bands, so no split-off energy is given."]}, "run_times": {"this_property": ["r²SCAN+SOC single point with band energies (28 atoms, 24 k-points, with a search for the band edges over many further k-points): 24 s on 16 vCPUs (AMD EPYC)."]}}